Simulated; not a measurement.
{"formula": "BaFeIrO6", "space_group": "P312", "property": "lattice thermal conductivity", "of": {"temperature_K": 300}, "method": {"name": "the phonons' Boltzmann equation by relaxation times, with three-phonon and isotope scattering but none by electrons or spins, and wave-like tunnelling between branches, on forces from r²SCAN+U", "program": "The DFT code and phono3py 4.13, with our own scripts for the force constants", "known_error": "In our tests near 300 K, some in PBEsol, crystals that were too anharmonic for this method or had imaginary modes came out at 0.3 to 4 times the measured value."}, "notes": ["The crystal is taken as perfectly ordered, and any mixing of its elements on one kind of site, as in a solid solution, would usually lower the conductivity, and greatly if their masses differ widely.", "The supercells' electrons are smeared by 0.2 eV, which weakens any anomaly that comes from the Fermi surface.", "Wavevectors q are in the reciprocal axes of the conventional cell.", "The values leave out spin–orbit coupling.", "The remaining notes are on the crystal's structure and ground state.", "The magnetic orders were compared without spin–orbit coupling, which is strong on Ir, and can change which is lowest.", "r²SCAN+U can choose the wrong magnetic order, or give one to a crystal that really has none."], "caution": "Some of these results are doubtful; see the notes after them.", "values": {"conductivity_W_per_m_K": null}, "structure": {"cell": {"a": 5.245, "c": 5.638}, "sites": [["Ba", "1a", 0, 0, 0], ["Fe", "1d", "1/3", "2/3", 0.5], ["Ir", "1f", "2/3", "1/3", 0.5], ["O", "6l", 0.4005, 0.0134, 0.6927]], "relaxed_in": "r²SCAN+U (U = 2.5 eV on Fe)", "starting_structure": "a calculated one from the Alexandria database"}, "ground_state": {"method": "r²SCAN+U", "program": "dft", "energy_above_hull_meV_per_atom": 63, "magnetic_order": "antiferromagnetic", "kind_of_order_is_decided_in_this_method": false}, "notes_on_the_results": {"notes": ["The conductivity isn't settled, since the fitted force constants give imaginary phonons, among them one of 27i cm⁻¹ at q = (1/6, 0, 0) (in the Brillouin zone of P312), with 35% of its kinetic energy on Ba, 28% on Ir and 26% on O, so the crystal may be unstable at 0 K in this method, though the error from the fit or the k-points can be as large in a soft mode.", "With the imaginary modes simply left out, phono3py gives 0.98 W/(m K) at 300 K, as a mean over directions, with principal values from 0.62 to 1.2. That is by relaxation times and tunnelling, and without four-phonon scattering. It may be far off, and counts as no value. In our test in DFT, five real crystals with modes of up to 110i cm⁻¹ came out at 0.3 to 1.9 times their measured conductivities.", "The forces are those of the antiferromagnetic state that was calculated, at 0 K. Its spins or orbitals then have less symmetry than the crystal, so the fit averages the force constants over their domains, and misses the harmonic forces by 5.1%. Heat that the spins carry is left out, and so is their scattering of phonons. That scattering would lower the lattice's part, above all where the spins are disordered. In r²SCAN+U the crystal has no gap, or one of under 0.1 eV. Heat that electrons carry, which is most of a good metal's, is left out, and so is their scattering of phonons. In our test, InAs, InSb and black phosphorus, whose calculated gaps are under 0.1 eV, came within 13% of their measured conductivities. Cu, TiC and θ-TaN came within 15% of the lattice's part in published calculations that have that scattering, but W was 4 times as high. Al was about 2 to 3.5 times as high as published even without it. TiN, HfN, TaC and NbC, which were checked for their high values, were 4 to 9 times as high as published lattice parts.", "Its harmonic spectrum, by frozen waves, leaves it unsettled whether any mode is imaginary. The lowest came out at 56i cm⁻¹ at q = (1/3, −1/6, 1/6).", "The remaining notes are on the crystal's structure and ground state.", "The magnetic order is undecided, since the lowest states are too close to rank with confidence.", "A distortion to a lower symmetry strains the crystal by up to 2.0% and shifts atoms by up to 0.07 Å, which is averaged out in the structure that is given.", "The crystal comes out as a metal with its U, which suits insulators: a U favours moments, and an order of charges or orbitals that would open a gap can be missed."]}, "run_times": {"this_property": ["Drawing of randomly displaced supercells: 2 s on 4 vCPUs (Intel Xeon).", "r²SCAN+U single point, 82 runs (spin-polarised): from 39 s (54 atoms, 18 k-points) to 4.5 min (90 atoms, 36 k-points) on 16 vCPUs, summing to 2.4 h.", "phono3py, harmonic phonons, after a fit of force constants to given forces (9 atoms, 1,089 q-points): 51 s on 16 vCPUs (AMD EPYC).", "phono3py, phonon Boltzmann transport by relaxation times with three-phonon scattering, after a fit of force constants to given forces (9 atoms, 1,089 q-points): 3.0 min on 16 vCPUs (AMD EPYC).", "Together these used 39 vCPU-hours."]}}